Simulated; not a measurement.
{"formula": "BiSc6Se5", "space_group": "C2/m", "property": "optical response and colour of a metal", "method": {"name": "r²SCAN", "program": "dft", "known_error": "In our tests on 21 metals, its reflectance near 633 nm missed the measured one by 4 percentage points in the median, but by 19 to 28 in copper, TiN and AuAl₂, and in an earlier test by 38 in VN."}, "notes": ["The spectrum is that of independent particles, without local fields or spin–orbit coupling. The free electrons' damping isn't calculated, but taken as 0.1 eV. The transitions between bands are smeared by 0.1 eV, and their lifetimes, which would smooth peaks and dips, are left out.", "A reflectance is a flat surface's at normal incidence, and the colour is that of its mirror reflection in daylight. They and ε are means over polarisations. The film is free-standing and has that mean ε, and the sunlight is AM1.5G. The sphere is far smaller than the wavelength, and a value for a range is a mean over photon energy. The dip is the lowest clear local minimum from 390 to 750 nm, and its place is only rough.", "The lowest plasmon is taken as the first energy at which ε₁ rises through zero with an ε₂ under 2, or under 5 if that zero is sharp. The strongest peak of energy loss can lie far higher. Over 8 eV ε₁ often grazes zero, so the plasmon can be many eV wide, and another zero could have counted. Its energy hasn't been tested against measurement."], "values": {"unscreened_plasma_energy_of_free_electrons_eV": 3.4, "least_unscreened_plasma_energy_over_polarisations_eV": 2.79, "polarisation_of_plasmon_and_onset": "in the direction in which the crystal conducts best", "lowest_plasmon_eV": 18.19, "interband_onset_eV": null, "reflectance_percent": {"450 nm": 31, "550 nm": 24, "633 nm": 23, "650 nm": 25}, "permittivity_at_633_nm": {"ε1": 1.4, "ε2": 4.2}, "dip_in_reflectance": {"wavelength_nm": 610, "reflectance_percent": 22}, "interband_ε2": {"0.5 eV": 55, "0.75 eV": 27, "1 eV": 11, "1.25 eV": 6.6, "1.5 eV": 5.1, "2 eV": 4.1, "3 eV": 8.2, "5 eV": 8.0}, "colour_CIELAB": {"L*": 56, "a*": 1, "b*": -10, "C*": 10}, "sunlight_absorbed_by_an_opaque_piece_percent": 51, "daylight_through_a_10_nm_film_percent": 59, "width_of_hyperbolic_range_eV": 0.0, "absorption_of_a_small_sphere_in_water_um2_per_um3": {"400 to 700 nm": 19, "700 to 1350 nm": 17}, "mean_interband_ε2_from_800_to_2500_nm": 18}, "structure": {"cell": {"a": 6.793, "b": 11.778, "c": 6.828, "beta": 109.52}, "sites": [["Bi", "2a", 0, 0, 0], ["Sc", "4i", 0.2628, 0, 0.7393], ["Sc", "8j", 0.2362, 0.3267, 0.735], ["Se", "2d", 0, 0.5, 0.5], ["Se", "4g", 0, 0.3319, 0], ["Se", "4h", 0, 0.161, 0.5]], "relaxed_in": "r²SCAN", "starting_structure": "a calculated one from the Alexandria database"}, "ground_state": {"method": "r²SCAN", "program": "dft", "energy_above_hull_meV_per_atom": 54, "magnetic_order": "none"}, "notes_on_the_results": {"notes": ["The free electrons' plasma energy is 3.40 eV (3.7 along b, 3.6 at 36° from a and 2.8 at 16° from c). The plasmon is given for light polarised in the direction in which the crystal conducts best. That polarisation's ε₁ first rises through zero at 1.84 eV, but with an ε₂ of 4.0 that is too damped to count as a plasmon. With such a loss a zero counts only if its width is under a fifth of its energy, and this one's width is 0.63 eV. The lowest zero that is sharp, or has little loss, is the plasmon at 18.19 eV.", "Up to 8 eV, the mean ε₂ of the transitions between bands has local peaks of 8.2 at 3.0 eV and 8.3 at 5.3 eV. For light polarised in the direction in which the crystal conducts best, the ε₂ of the transitions between bands is already over 1 at 0.3 eV, the lowest energy that is looked at, so no onset is given. A clear window, in which it stays under 1 just above the plasmon, is looked for only where the plasmon lies under 5 eV.", "At 633 nm, depending on the polarisation, the reflectance runs from 21 to 24%, a contrast of 3 points.", "Between 0.5 and 5 eV, a small sphere of it in water absorbs with its most prominent peak at 1.63 eV, where its cross-section for each volume is 34 μm² per μm³ and ε is −2.4 + 4.6i for the polarisation that absorbs most. The sphere's plasmon needs ε₁ near −3.5 and a small ε₂.", "From 7.43 eV to 7.56 eV, ε₁ is negative for one polarisation and positive for another, and that is the widest of several such stretches. But to count as hyperbolic it has to be larger in size than ε₂ in both, and no such range is 0.05 eV wide. Within that stretch it comes nearest at 7.48 eV, where ε is −0.25 + 7.2i at 37° from a and 0.23 + 6.8i along b."]}, "run_times": {"this_property": ["r²SCAN single point with independent-particle optics (12 atoms, 294 k-points, 104 empty bands): 85 min on 16 vCPUs (AMD EPYC)."]}}